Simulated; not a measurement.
{"formula": "CsCuRuF6", "space_group": "C2/c", "property": "Bader charges", "method": {"name": "r²SCAN, with Bader's analysis of the density", "program": "our DFT code", "known_error": "In our tests on over 100 crystals, our DFT code's and VASP's mean charges of an element differed by 0.01 e in the median, and by about 0.3 e at most, in perchlorates, where our DFT code's match a calculation with all the electrons."}, "notes": ["Sites are numbered by element in the order of the structure's list, and are given only where an element's atoms differ by 0.05 e or more.", "A Bader charge is not an oxidation state: in a salt it's usually smaller, and in an alloy it also counts how the atoms share the space.", "Our own script averages the atoms' charges, and gives any maximum of the density on a bond between two like atoms of a non-metal or metalloid to those atoms.", "The remaining notes are on the crystal's structure and ground state.", "r²SCAN can choose the wrong magnetic order, or give one to a crystal that really has none."], "caution": "The crystal's structure or ground state is in some doubt; see the notes after the results.", "values": {"mean_charges_e": {"Cs": 0.95, "Cu": 1.39, "Ru": 1.85, "F": -0.7}, "charges_of_unlike_sites_e": {"F1": -0.72, "F2": -0.67, "F3": -0.69, "F4": -0.71}, "mean_basin_volumes_Å3": {"Cs": 37.9, "Cu": 8.9, "Ru": 12.2, "F": 14.1}}, "structure": {"cell": {"a": 10.279, "b": 10.669, "c": 7.148, "beta": 132.78}, "sites": [["Cs", "4e", 0, 0.3647, 0.25], ["Cu", "4a", 0, 0, 0], ["Ru", "4c", 0.25, 0.25, 0], ["F", "4e", 0, 0.0593, 0.25], ["F", "4e", 0, 0.6773, 0.25], ["F", "8f", 0.2017, 0.1198, 0.1415], ["F", "8f", 0.2051, 0.1364, 0.7458]], "relaxed_in": "r²SCAN", "starting_structure": "a calculated one from the Alexandria database"}, "ground_state": {"method": "r²SCAN", "program": "our DFT code", "energy_above_hull_meV_per_atom": 26, "magnetic_order": "antiferromagnetic"}, "notes_on_the_results": {"notes": ["The remaining notes are on the crystal's structure and ground state.", "The crystal's relaxation began in space group Imma with 18 atoms in the primitive cell, and didn't keep that symmetry.", "Without a U, the gap in r²SCAN of a compound with moments on an open d shell can be several times too narrow.", "The ground state leaves out spin–orbit coupling, which is strong on Ru, and can change or remove the moments, and with them the order and any gap."]}, "run_times": {"this_property": ["Our DFT code, r²SCAN single point with Bader charges (18 atoms, 144 k-points, spin-polarised): 63 s on 16 vCPUs (AMD EPYC)."]}}